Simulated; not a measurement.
{"formula": "CaTaGe3", "space_group": "P6_3/mmc", "property": "Bader charges", "method": {"name": "r²SCAN, with Bader's analysis of the density", "program": "our DFT code", "known_error": "In our tests on over 100 crystals, our DFT code's and VASP's mean charges of an element differed by 0.01 e in the median, and by about 0.3 e at most, in perchlorates, where our DFT code's match a calculation with all the electrons."}, "notes": ["A Bader charge is not an oxidation state: in a salt it's usually smaller, and in an alloy it also counts how the atoms share the space.", "Our own script averages the atoms' charges, and gives any maximum of the density on a bond between two like atoms of a non-metal or metalloid to those atoms.", "Electrons between the atoms, as in an electride, count as an atom's unless the density has a maximum there.", "The values leave out spin–orbit coupling."], "values": {"mean_charges_e": {"Ca": 1.42, "Ta": 0.93, "Ge": -0.78}, "mean_basin_volumes_Å3": {"Ca": 14.0, "Ta": 16.4, "Ge": 23.6}}, "structure": {"cell": {"a": 6.293, "c": 5.908}, "sites": [["Ca", "2c", "1/3", "2/3", 0.25], ["Ta", "2a", 0, 0, 0], ["Ge", "6h", 0.8001, 0.6002, 0.25]], "relaxed_in": "r²SCAN", "starting_structure": "a calculated one from the Alexandria database"}, "ground_state": {"method": "r²SCAN", "program": "our DFT code", "energy_above_hull_meV_per_atom": 81, "magnetic_order": "none"}, "run_times": {"this_property": ["Our DFT code, r²SCAN single point with Bader charges (10 atoms, 576 k-points): 24 s on 4 vCPUs (AMD EPYC)."]}}